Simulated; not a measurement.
{"title": "H₂O breaking the last Si–O back bond of (*O)SiF₃, on bare α-quartz SiO₂(0001), closed by siloxane bridges (after 3 HF)", "sort": "cleavage of the last back bond", "process": "chemical etching, by neutral molecules or atoms in a vacuum, with no ions, light or solvent", "equation": "(*O)SiF₃ + H₂O(g) → *OH + SiF₃(OH)(g)", "notation": "A star marks an atom that is bound to the rest of the solid, a dot a dangling bond, and (g) one molecule or atom in the gas.", "surface": "bare α-quartz SiO₂(0001), closed by siloxane bridges. The surface had already been through (*O)₄Si + HF(g) → (*O)₃SiF + *OH. Then came (*O)₃SiF + HF(g) → (*O)₂SiF₂ + *OH. Then came (*O)₂SiF₂ + HF(g) → (*O)SiF₃ + *OH. Each earlier step gave the lowest such product that a search found, whatever its barrier.", "molecules": ["H₂O, water"], "series": [{"series": "A molecule breaks one of a surface atom's bonds (the proton's relay: none; the surface: bare α-quartz SiO₂(0001), closed by siloxane bridges; the site: 1; the bond: to *O (a back bond); the atom's end groups: F₃; the atom's bonds to the solid: 1; the earlier steps: 3 × HF)", "what_changes": "the etchant", "here": "H₂O"}, {"series": "A molecule breaks one of a surface atom's bonds (the etchant: H₂O; the proton's relay: none; the surface: bare α-quartz SiO₂(0001), closed by siloxane bridges; the site: 1; the atom's end groups at first: none; the kind of bond: one to the solid; the earlier steps' gas: HF)", "what_changes": "the number of earlier steps on that atom", "here": "3, (*O)SiF₃, bond to *O (a back bond)"}], "method": {"slab": "The slab was cut from the bulk crystal, with five planes of Si. Its lowest layers are held at the bulk's places, and their cut bonds are capped with OH. Its top was annealed with the learned potential PET-MAD-S 1.6, and r²SCAN+rVV10 then chose among several forms. For this record DFT relaxed all but the 56 held atoms of the slab's 132 (Si₃₅H₁₇O₇₇F₃), in a periodic cell of 12.88 by 12.88 Å at 120° (1.44 nm²) that is 27.5 Å high. The cell's sides and the held atoms' places were set beforehand, with our DFT code, another plane-wave PAW code.", "dft": "Plane-wave PAW DFT in VASP 6.6.1, with a cutoff of 500 eV, the Γ point alone, Gaussian smearing of 0.01 eV and a dipole correction. Each gas is one molecule in a box, at the same cutoff. The PAW datasets are VASP's F_GW_new, H_GW, O_GW_new and Si, whose projectors are applied in real space on slabs. Structures were converged on r²SCAN+rVV10's own forces, to 0.03 eV/Å unless a doubt says otherwise, by our optimiser, in which a learned potential only chooses the next point. Each energy is then a single point from a fresh start, with its total moment held at a whole number. Where a closed shell on a slab had orbitals that polarise easily, or a narrow gap, a start with opposed moments was tried too, and a triplet if that won, if the gap was narrow or, in r²SCAN+rVV10, if one atom had filled and empty levels close together. A molecule with a small gap was tried at other total moments. Other methods began from r²SCAN+rVV10's moments, and on a slab kept an open shell's total. The lowest state is given, and that search can miss a lower one. The values in HSE06-D3(BJ), rev-vdW-DF2 and RPBE are such single points on r²SCAN+rVV10's structures, and not those methods' own minima or saddles. RPBE has no dispersion term, so can put a state that dispersion binds, as it does a large adsorbed molecule, far too high. Short launches in RPBE start each run, seed its spins, and print the charges of r²SCAN+rVV10's orbitals, which they then hold still. Their energies and forces, of which VASP can warn, aren't used. HSE06's exact exchange is on VASP's coarser grid (PRECFOCK = Fast), which by an estimate puts about 1% of such cases off by 0.02 to 0.05 eV, or over 10% of a small value.", "search": "Paths were searched with the potential PET-MAD (PET-MAD-S 1.6, learned from r²SCAN without spin), with D3(BJ) added. From 1 choice of reacting atoms it relaxed 110 poses with the bonds half made, tried to climb from 16 of them to saddles, and drove the bonds from 10 other starts, and found 25 paths, repeats included. 4 of the lowest paths were then tried in DFT. The record gives one that runs downhill from the gas if there is one, and otherwise the lowest, preferring those without side reactions. Each saddle has a negative curvature in DFT, and was followed down on both sides. A lower path, or another reaction altogether, may exist. Any barrier between the gas and the path's start wasn't searched for in DFT. Beside those counts, a second search from 31 new starts, with another learned potential, offered DFT one further path. The lowest product was also sought by a second search, from new starts.", "clusters": "A value “on a cluster” is the slab's in HSE06-D3(BJ), plus the named method's less HSE06-D3(BJ)'s on H5F3O2Si2, which is cut from each structure around the reacting atoms, with H on its 3 cut bonds. A gas is its own cluster. Those runs are PySCF's, all-electron and scalar-relativistic (X2C), with density fitting and no counterpoise correction. The functionals are in x2c-TZVPPall with added diffuse functions, and the VV10 and rVV10 terms are evaluated on densities that were converged without them. CCSD(T) is on restricted Hartree–Fock orbitals in x2c-TZVPPall, with a frozen core, and without the empty natural orbitals that MP2 and HSE06 hardly fill. MP2 adds those orbitals and the step to x2c-QZVPPall with diffuse functions, without extrapolating. Whatever the cluster leaves out, such as most of a molecule's binding by dispersion, stays the hybrid's. As a test of the cut, the change from r²SCAN+rVV10 to HSE06-D3(BJ) in the barrier differs by 0.03 eV between cluster and slab, or 2% of that value. In six steps of deposition, ωB97M-V's values on a cluster lay a mean 0.07 eV (6%) from its values on the whole slab in our DFT code, mostly binding more, and 0.19 eV (25%) for one adsorption.", "zero_point_terms": "They are harmonic, from the vibrations of 9 atoms at and around the reacting bonds, with all the others held. DFT's are from central differences of 0.03 Å, which soften the turning of an X–H, so that a free H₂'s or HF's reads up to about 200i cm⁻¹. "}, "known_errors": ["Where 17 saddles from the same search were set against experiments, mostly for small molecules on silicon and metals, r²SCAN+rVV10's energy from the gas was off by 0.38 eV on average (70% of their mean size), and too low in 16. Against seven measured activation energies of eliminations from silanes, halodisilanes and germanes in the gas, r²SCAN+rVV10 with zero-point terms was off by 0.18 eV on average (8%), and missed our mark on the changes between like reactions (0.28 eV off, or about 100% of their mean size). On those molecules ωB97M-V (7%) and CCSD(T) (5%) met our marks. The highest step of one atom's removal didn't predict the measured activation energies of eight whole etches of Si and SiO₂, and missed our mark. Three of those, all by halogens or their atoms, had a stage for which no path to a stable product was found, and the other five were off by 0.8 eV on average (about 80%). These checks, and any counts of repeated searches, are from calculations in our DFT code, another code. The quickest 26 of 28 steps that were searched afresh in both codes had the same sort of outcome, though in one a search found only a part of the path. Their r²SCAN+rVV10 barriers and other energies differed by a mean 0.018 eV (under 2%), and by at most 0.05 eV but for two reaction energies (0.13 and 0.28 eV), whose searches probably found different products. The other 2 weren't compared.", "In a random 44 steps with a whole barrier, a harder search from another seed moved that by a mean 0.04 eV (3%), and lowered no highest saddle by over 0.05 eV, but in two it found only a barrier 0.3 or 0.5 eV (5 or 48%) higher. Of eight with a partial or stray path, it lowered one by 1.05 eV (75% of those barriers' mean). Of 11 with no barrier, it gave a saddle in one. ", "Energies are electronic ones, extrapolated to no smearing, with no zero-point, thermal or entropy terms and no spin–orbit coupling. They hold for this slab and coverage, and the slab's size wasn't varied for this case.", "A surface that earlier steps prepared may not be in its lowest form. "], "reacting_bonds": {"mechanism_searched": "The reacting Si atom gains OH, and the O atom from which it parts gains H.", "site_and_mechanism": "directly", "bonds_to_form": ["Si64–O133", "O83–H134"], "bonds_to_break": ["O133–H134", "Si64–O83"]}, "outcome": "One saddle was found on the path.", "values": [{"quantity": "barrier", "definition": "The energy of the saddle less that of the adsorbed complex. The path itself starts 0.19 eV above the latter, and no barrier between those two was calculated.", "eV": {"r²SCAN+rVV10": 1.29, "CCSD(T) on a cluster": 1.51, "HSE06-D3(BJ)": 1.35, "rev-vdW-DF2": 1.26, "RPBE": 1.37, "ωB97M-V on a cluster": 1.39}, "agreement": "The slab's 3 methods with dispersion span 0.09 eV, or 7% of r²SCAN+rVV10's value.", "zero_point_term_to_add_eV": {"r²SCAN+rVV10": -0.1}}, {"quantity": "saddle's energy from the gas", "definition": "The energy of the saddle less that of the reactants apart. It's negative where the saddle lies below the gas's level.", "eV": {"r²SCAN+rVV10": 0.66, "CCSD(T) on a cluster": 0.96, "HSE06-D3(BJ)": 0.78, "rev-vdW-DF2": 0.67, "RPBE": 1.14, "ωB97M-V on a cluster": 0.82}, "agreement": "The slab's 3 methods with dispersion agree on the sign, and span 0.12 eV, or 18% of r²SCAN+rVV10's value. RPBE, without dispersion, has the same sign as r²SCAN+rVV10.", "zero_point_term_to_add_eV": {"r²SCAN+rVV10": -0.01}}, {"quantity": "reverse barrier", "definition": "The energy of the saddle less that of the path's end.", "eV": {"r²SCAN+rVV10": 1.18, "CCSD(T) on a cluster": 1.35, "HSE06-D3(BJ)": 1.23, "rev-vdW-DF2": 1.16, "RPBE": 1.43, "ωB97M-V on a cluster": 1.27}, "agreement": "The slab's 3 methods with dispersion span 0.07 eV, or 6% of r²SCAN+rVV10's value.", "zero_point_term_to_add_eV": {"r²SCAN+rVV10": -0.08}}, {"quantity": "adsorption energy", "definition": "The energy of the adsorbed complex less that of the reactants apart. It's negative where the gas binds, before it reacts. Only places near the reacting sites were searched.", "eV": {"r²SCAN+rVV10": -0.63, "CCSD(T) on a cluster": -0.55, "HSE06-D3(BJ)": -0.57, "rev-vdW-DF2": -0.59, "RPBE": -0.23, "ωB97M-V on a cluster": -0.57}, "agreement": "The slab's 3 methods with dispersion agree on the sign, and span 0.06 eV, or 10% of r²SCAN+rVV10's value. RPBE, without dispersion, has the same sign as r²SCAN+rVV10.", "zero_point_term_to_add_eV": {"r²SCAN+rVV10": 0.1}}, {"quantity": "reaction energy", "definition": "The energy of the products apart less that of the reactants apart. It's negative where the step releases energy. The surface after was relaxed from this path's end, and may not be in its lowest form.", "eV": {"r²SCAN+rVV10": 0.14, "CCSD(T) on a cluster": 0.23, "HSE06-D3(BJ)": 0.19, "rev-vdW-DF2": 0.08, "RPBE": -0.21, "ωB97M-V on a cluster": 0.19}, "agreement": "The slab's 3 methods with dispersion agree on the sign, and span 0.11 eV, or 79% of r²SCAN+rVV10's value. RPBE, without dispersion, has the opposite sign to r²SCAN+rVV10.", "zero_point_term_to_add_eV": {"r²SCAN+rVV10": 0.04}}, {"quantity": "reaction energy to the lowest product found", "definition": "The same equation's energy, to the lowest product of a separate search over sites and conformers, which a learned potential proposed and DFT relaxed. No path to that product was calculated. This case's series take this value. Its route or site: directly. In it O83 is bonded to H134 and Si90; H134 is bonded to O83.", "eV": {"r²SCAN+rVV10": 0.07, "HSE06-D3(BJ)": 0.09, "rev-vdW-DF2": 0.02, "RPBE": -0.23}, "agreement": "The slab's 3 methods with dispersion agree on the sign, and span 0.07 eV. RPBE, without dispersion, has the opposite sign to r²SCAN+rVV10."}, {"quantity": "reaction energy before anything leaves", "definition": "The energy of the path's end less that of the reactants apart.", "eV": {"r²SCAN+rVV10": -0.52, "CCSD(T) on a cluster": -0.39, "HSE06-D3(BJ)": -0.44, "rev-vdW-DF2": -0.49, "RPBE": -0.29, "ωB97M-V on a cluster": -0.45}, "agreement": "The slab's 3 methods with dispersion agree on the sign, and span 0.08 eV, or 15% of r²SCAN+rVV10's value. RPBE, without dispersion, has the same sign as r²SCAN+rVV10.", "zero_point_term_to_add_eV": {"r²SCAN+rVV10": 0.07}}, {"quantity": "desorption energy of what leaves", "definition": "The energy of the products apart less that of the path's end. It includes the surface's relaxation afterwards, and no barrier to it was searched for.", "eV": {"r²SCAN+rVV10": 0.66, "CCSD(T) on a cluster": 0.63, "HSE06-D3(BJ)": 0.64, "rev-vdW-DF2": 0.57, "RPBE": 0.08, "ωB97M-V on a cluster": 0.65}, "agreement": "The slab's 3 methods with dispersion agree on the sign, and span 0.09 eV, or 14% of r²SCAN+rVV10's value. RPBE, without dispersion, has the same sign as r²SCAN+rVV10.", "zero_point_term_to_add_eV": {"r²SCAN+rVV10": -0.03}}], "rate_constants": {"about": "log₁₀ of rates in s⁻¹ over one saddle at one site, by harmonic transition-state theory. Each takes its method's energies, and r²SCAN+rVV10's quantum vibrations of the atoms that the zero-point terms cover, with those under 50 cm⁻¹ raised to that. The spread is that of the methods with dispersion. It isn't the whole error, since tunnelling, other paths, anharmonic motion and the other atoms' entropy are left out. None is given where a barrier is too low for the theory, or from a molecule that the method binds by under 3kT. They haven't been checked against measurements, and aren't rates of growth or etching.", "tables": [{"of": "From the gas over the saddle. It's for a free site and an ideal gas at 1 Torr, and holds while adsorbed molecules mostly desorb again. None is given where they would mostly fill the site.", "rates": [{"celsius": 25, "log10_per_second": {"r²SCAN+rVV10": -8.7, "CCSD(T) on a cluster": -13.8, "HSE06-D3(BJ)": -10.8, "rev-vdW-DF2": -8.8, "RPBE": -16.8, "ωB97M-V on a cluster": -11.5}, "spread_in_decades": 5.1}, {"celsius": 250, "log10_per_second": {"r²SCAN+rVV10": -4.2, "CCSD(T) on a cluster": -7.1, "HSE06-D3(BJ)": -5.3, "rev-vdW-DF2": -4.2, "RPBE": -8.8, "ωB97M-V on a cluster": -5.7}, "spread_in_decades": 2.9}, {"celsius": 600, "log10_per_second": {"r²SCAN+rVV10": -1.6, "CCSD(T) on a cluster": -3.3, "HSE06-D3(BJ)": -2.3, "rev-vdW-DF2": -1.7, "RPBE": -4.4, "ωB97M-V on a cluster": -2.5}, "spread_in_decades": 1.7}]}, {"of": "From the adsorbed complex over the saddle. The molecule can desorb instead, so this doesn't rank gases by how readily they react.", "rates": [{"celsius": 25, "log10_per_second": {"r²SCAN+rVV10": -7.8, "CCSD(T) on a cluster": -11.6, "HSE06-D3(BJ)": -8.8, "rev-vdW-DF2": -7.3, "RPBE": -9.2, "ωB97M-V on a cluster": -9.6}, "spread_in_decades": 4.3}, {"celsius": 250, "log10_per_second": {"r²SCAN+rVV10": 0.7, "CCSD(T) on a cluster": -1.5, "HSE06-D3(BJ)": 0.1, "rev-vdW-DF2": 1.0, "RPBE": -0.1, "ωB97M-V on a cluster": -0.3}, "spread_in_decades": 2.5}, {"celsius": 600, "log10_per_second": {"r²SCAN+rVV10": 5.2, "CCSD(T) on a cluster": 3.9, "HSE06-D3(BJ)": 4.9, "rev-vdW-DF2": 5.4, "RPBE": null, "ωB97M-V on a cluster": 4.6}, "spread_in_decades": 1.5}]}, {"of": "Backwards from the path's end over the saddle. The molecule can desorb instead, so this doesn't rank gases by how readily they react.", "rates": [{"celsius": 25, "log10_per_second": {"r²SCAN+rVV10": -6.4, "CCSD(T) on a cluster": -9.4, "HSE06-D3(BJ)": -7.2, "rev-vdW-DF2": -6.1, "RPBE": null, "ωB97M-V on a cluster": -8.1}, "spread_in_decades": 3.3}, {"celsius": 250, "log10_per_second": {"r²SCAN+rVV10": 1.5, "CCSD(T) on a cluster": -0.2, "HSE06-D3(BJ)": 1.1, "rev-vdW-DF2": 1.7, "RPBE": null, "ωB97M-V on a cluster": 0.6}, "spread_in_decades": 1.9}, {"celsius": 600, "log10_per_second": {"r²SCAN+rVV10": 5.8, "CCSD(T) on a cluster": 4.7, "HSE06-D3(BJ)": 5.5, "rev-vdW-DF2": 5.9, "RPBE": null, "ωB97M-V on a cluster": 5.2}, "spread_in_decades": 1.2}]}]}, "states": {"about": "All of these are r²SCAN+rVV10's, unless a key names another method. An atom's number is its place in the cell, and a bonded neighbour is any atom within about 1.3 times the sum of the covalent radii, which at a saddle can be a mere contact. Energies count from the surface before the step, with any arriving gas far away. An imaginary wavenumber is from DFT's curvature along a direction that the optimiser's model gave, so its size is roughly a lower limit. Stiff vibrations are the harmonic ones above 1300 cm⁻¹, of the atoms around the reacting bonds alone. A slab's gap and edges are those of the whole thin slab at its k-points, surface states and underside included, so they aren't the material's own. Where a molecule has no bound empty level, its LUMO is a state of its box. The dipole is the whole cell's, and is positive where its positive end is on top. Bader's charges are from VASP's smooth valence density, in basins that critic2 found, and in tests lay up to 0.23 e from those of our DFT code (about 6% of Si's, and 10% of H's). ", "in_order": [{"state": "the surface before the step", "is": "a minimum", "lengths_Å": {"Si64–O83": 1.6}, "bonded_neighbours_Å": {"Si64": "F129 1.56, F127 1.57, F131 1.58, O83 1.60", "O83": "Si64 1.60, Si90 1.61"}, "bader_charges_e": {"Si64": 3.28, "O83": -1.62}, "gap_eV": {"r²SCAN+rVV10": 6.24, "HSE06-D3(BJ)": 7.43}, "band_edges_from_the_vacuum_eV": {"r²SCAN+rVV10": {"highest_filled": -8.59, "lowest_empty": -2.35}, "HSE06-D3(BJ)": {"highest_filled": -9.52, "lowest_empty": -2.09}}, "dipole_e_Å": -0.44, "angles_deg": {"Si64–O83–Si90": 143}}, {"state": "the arriving gas", "is": "a molecule of H₂O", "lengths_Å": {"O133–H134": 0.96}, "stiff_vibrations_per_cm": [1629, 3778, 3882], "bonded_neighbours_Å": {"O133": "H134 0.96, H135 0.96", "H134": "O133 0.96"}, "bader_charges_e": {"O133": -1.25, "H134": 0.62}, "homo_lumo_gap_eV": {"r²SCAN+rVV10": 7.19, "HSE06-D3(BJ)": 7.95}}, {"state": "the adsorbed complex", "is": "a minimum off the path, the lowest that was found with the gas whole, which may lie at another site", "energy_eV": -0.63, "lengths_Å": {"O133–H134": 0.97, "O133–H132": 1.62, "H134–O82": 2.05}, "stiff_vibrations_per_cm": [1611, 3694, 3802], "bonded_neighbours_Å": {"O82": "Si89 1.62, Si70 1.62", "H132": "O120 1.00", "O133": "H135 0.96, H134 0.97", "H134": "O133 0.97"}, "bader_charges_e": {"O82": -1.62, "H132": 0.7, "O133": -1.31, "H134": 0.68, "sum over the atoms from the gas": 0.04}, "gap_eV": {"r²SCAN+rVV10": 6.08, "HSE06-D3(BJ)": 7.27}, "dipole_e_Å": -0.3}, {"state": "the path's start", "is": "a minimum", "energy_eV": -0.43, "lengths_Å": {"Si64–O133": 2.04, "O83–H134": 2.44, "O133–H134": 0.98, "Si64–O83": 1.64}}, {"state": "the saddle", "is": "a saddle", "energy_eV": 0.66, "lengths_Å": {"Si64–O133": 1.73, "O83–H134": 1.25, "O133–H134": 1.18, "Si64–O83": 1.91}, "angles_deg": {"H134–O133–Si64": 86, "O83–Si64–O133": 73, "O133–H134–O83": 125, "Si64–O83–H134": 76}, "imaginary_wavenumber_per_cm": 1060, "stiff_vibrations_per_cm": [1980, 3801], "bonded_neighbours_Å": {"Si64": "F131 1.58, F127 1.60, F129 1.61, O133 1.73, O83 1.91", "O83": "H134 1.25, Si90 1.62, Si64 1.91", "O133": "H135 0.96, H134 1.18, Si64 1.73", "H134": "O133 1.18, O83 1.25"}, "bader_charges_e": {"Si64": 3.29, "O83": -1.54, "O133": -1.41, "H134": 0.68}, "gap_eV": {"r²SCAN+rVV10": 6.11, "HSE06-D3(BJ)": 7.3}, "dipole_e_Å": -0.47}, {"state": "the path's end", "is": "a minimum", "energy_eV": -0.52, "lengths_Å": {"Si64–O133": 1.59, "O83–H134": 0.96, "O133–H134": 3.73, "Si64–O83": 3.29}, "stiff_vibrations_per_cm": [3456, 3788], "bonded_neighbours_Å": {"Si64": "F127 1.56, F131 1.58, F129 1.59, O133 1.59", "O83": "H134 0.96, Si90 1.62", "O133": "H135 0.98, Si64 1.59", "H134": "O83 0.96"}, "bader_charges_e": {"Si64": 3.27, "O83": -1.46, "O133": -1.5, "H134": 0.67}, "gap_eV": {"r²SCAN+rVV10": 6.16, "HSE06-D3(BJ)": 7.34}, "dipole_e_Å": -0.6}, {"state": "the surface after the step", "is": "a minimum", "lengths_Å": {"O83–H134": 0.97}, "stiff_vibrations_per_cm": [3763], "bonded_neighbours_Å": {"O83": "H134 0.97, Si90 1.62", "H134": "O83 0.97"}, "bader_charges_e": {"O83": -1.47, "H134": 0.69}, "gap_eV": {"r²SCAN+rVV10": 6.07, "HSE06-D3(BJ)": 7.26}, "band_edges_from_the_vacuum_eV": {"r²SCAN+rVV10": {"highest_filled": -8.23, "lowest_empty": -2.16}, "HSE06-D3(BJ)": {"highest_filled": -9.16, "lowest_empty": -1.9}}, "dipole_e_Å": -0.28}, {"state": "the leaving gas", "is": "a molecule of SiHOF₃", "lengths_Å": {"Si64–O133": 1.6}, "stiff_vibrations_per_cm": [3878], "bonded_neighbours_Å": {"Si64": "F127 1.56, F131 1.57, F129 1.57, O133 1.60", "O133": "H135 0.96, Si64 1.60"}, "bader_charges_e": {"Si64": 3.28, "O133": -1.45}, "homo_lumo_gap_eV": {"r²SCAN+rVV10": 8.54, "HSE06-D3(BJ)": 9.34}}]}, "structures": {"about": "Positions in Å of the reacting groups and the atoms that hold them, with the vacuum along +z. The minima and saddles are r²SCAN+rVV10's. The slab is periodic in its plane, so two bonded atoms may be printed a cell apart.", "the path's start": "Si64 -2.51 3.71 16.11; O83 -2.86 3.77 14.52; Si90 -3.86 3.03 13.50; F127 -1.14 4.29 16.67; F129 -2.05 2.13 16.14; F131 -3.68 3.59 17.16; O133 -3.06 5.67 16.05; H134 -2.69 6.09 15.25; H135 -2.72 6.16 16.80", "the saddle": "Si64 -2.78 3.60 16.46; O83 -2.89 3.74 14.56; Si90 -3.89 3.02 13.50; F127 -2.46 3.89 18.00; F129 -1.60 2.53 16.25; F131 -4.21 2.93 16.56; O133 -2.80 5.28 16.06; H134 -2.81 4.93 14.94; H135 -2.24 5.95 16.48", "the path's end": "Si64 -1.11 3.22 17.10; O83 -2.78 3.82 14.34; Si90 -3.89 3.05 13.44; F127 -0.76 2.84 18.58; F129 -1.69 1.89 16.43; F131 -2.30 4.25 17.13; O133 0.19 3.74 16.37; H134 -3.08 4.62 14.80; H135 0.16 4.08 15.45"}, "notes_on_the_results": {"doubts": ["Its highest filled level lies at its back."]}, "run_times": ["search for the lowest product with the learned potential PET-MAD and D3(BJ), 4 runs (128 to 135 atoms): 300 to 511 s each on 16 vCPUs (AMD EPYC, Intel Xeon).", "relaxations with the learned potential PET-MAD and D3(BJ), 2 runs (128 to 132 atoms): 49 to 524 s each on 8 vCPUs (AMD EPYC).", "search for the step's paths with the learned potential PET-MAD and D3(BJ) (135 atoms): 4,410 s on 16 vCPUs (AMD EPYC).", "starts for a second search with the learned potential PET-MAD and D3(BJ) (135 atoms): 399 s on 8 vCPUs (Intel Xeon).", "searches for saddles and their ends with a learned potential, and not DFT (135 atoms): 42 s on one shared H100.", "single points on a second search's paths with the learned potential PET-MAD and D3(BJ) (135 atoms): 139 s on 4 vCPUs (Intel Xeon).", "first guesses at the step's saddles with the learned potential PET-MAD and D3(BJ) (135 atoms): 614 s on 16 vCPUs (AMD EPYC).", "relaxations with a learned potential, and not DFT (129 atoms): 18 s on one shared H100.", "checks of the proposed structures with the learned potential PET-MAD and D3(BJ) (135 atoms): 89 s on 8 vCPUs (AMD EPYC).", "single points of a molecule or a capped cluster in HSE06-D3(BJ), ωB97M-V, r²SCAN+rVV10, in a triple-zeta basis, in PySCF, 7 runs (3 to 12 atoms): 12 to 79 s each on 8 vCPUs (AMD EPYC, Intel Xeon).", "CCSD(T) of a molecule or a capped cluster in a triple-zeta basis, with MP2 in a quadruple-zeta one, in PySCF, 4 runs (3 to 9 atoms): 6 to 198 s each on 8 vCPUs (AMD EPYC, Intel Xeon).", "CCSD(T) of a molecule or a capped cluster in a triple-zeta basis, with MP2 in a quadruple-zeta one, in PySCF, 3 runs (12 atoms): 142 to 157 s each on 16 vCPUs (AMD EPYC, Intel Xeon)."]}